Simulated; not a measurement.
{"formula": "Sc3Mg3Pd2Au", "space_group": "P-62m", "property": "electric field gradients and quadrupole couplings", "method": {"name": "r²SCAN", "program": "our DFT code", "known_error": "These runs use's own PAW data, which differ from the ground state's."}, "notes": ["The gradients are for atoms at rest. Vzz is the tensor's principal value of largest size. A coupling is the size of eQVzz/h, for the isotope's tabulated quadrupole moment Q (Stone, IAEA, INDC(NDS)-0833, 2021).", "Spin–orbit coupling is left out, which can move the gradients at and beside Au. In our tests it moved some heavy elements' by next to nothing, and Bi's in Bi₂Se₃ by over half."], "caution": "Some of these results are doubtful; see the notes after them.", "values": {"sites": {"Sc": {"Vzz_1e21_V_per_m2": 1.19, "asymmetry": 0.38, "isotope": "45Sc", "quadrupole_coupling_size_MHz": 6.31, "highest_NQR_line_MHz": 1.33}, "Mg": {"Vzz_1e21_V_per_m2": -0.38, "asymmetry": 0.82, "isotope": "25Mg", "quadrupole_coupling_size_MHz": 1.83, "highest_NQR_line_MHz": 0.498}, "Pd": {"Vzz_1e21_V_per_m2": 2.22, "asymmetry": 0.0, "isotope": "105Pd", "quadrupole_coupling_size_MHz": 35.4, "highest_NQR_line_MHz": 10.6}, "Au": {"Vzz_1e21_V_per_m2": 10.7, "asymmetry": 0.0, "Vzz_axis": "along c", "isotope": "197Au", "quadrupole_coupling_size_MHz": 141, "highest_NQR_line_MHz": 70.7}}}, "structure": {"cell": {"a": 7.161, "c": 3.956}, "sites": [["Sc", "3f", 0.4116, 0, 0], ["Mg", "3g", 0.7436, 0, 0.5], ["Pd", "2d", "1/3", "2/3", 0.5], ["Au", "1a", 0, 0, 0]], "relaxed_in": "r²SCAN", "starting_structure": "a calculated one from the Open Quantum Materials Database"}, "ground_state": {"method": "r²SCAN", "program": "our DFT code", "energy_above_hull_meV_per_atom": 29, "magnetic_order": "none"}, "notes_on_the_results": {"notes": ["By Löwdin's projections in our DFT code, Au's d orbitals hold 9.74 electrons, and dxy + dx²−y² − (dxz + dyz)/2 − dz² is −0.04, with z along the axis of Vzz. These counts move charge from anions to cations, so they compare only between sites with like neighbours, and to about 0.03 electron. A positive imbalance makes Vzz more positive, but uneven p orbitals, which aren't counted, often outweigh it.", "The gradient at Pd is what is left of large parts that cancel. In our repeats of gradients over 0.3 × 10²¹ V/m² that passed our other checks, our DFT code's and VASP's sizes differed by over a quarter at 3 of 36 sites of Pd.", "The gradient at Au is less sure than the known error says. Those of linear gold(I) were 11 to 38% too small, and those of square-planar gold(III) up to 1.9 mm/s off, most of all where the measured one is near zero.", "At Sc, Mg and Pd, a coarser mesh of k-points may change the gradient by up to a quarter, or by 0.04 × 10²¹ V/m² where it is small.", "Where the asymmetry is near 1, Vzz's sign and axis say little."]}, "run_times": {"this_property": ["Our DFT code, r²SCAN single point with electric field gradients (9 atoms, 3,024 k-points): 2.2 min on 4 vCPUs (Intel Xeon).", "Our DFT code, r²SCAN single point with electric field gradients on a coarser k-mesh as a check (9 atoms, 1,296 k-points): 2.6 min on 4 vCPUs (Intel Xeon).", "Our DFT code, r²SCAN single point (9 atoms, 637 k-points): 24 s on 4 vCPUs (AMD EPYC).", "Together these used 21 vCPU-minutes."]}}